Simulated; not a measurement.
{"series": "Mg in place of B at the dislocations of BP", "what_changes": "the dislocation", "about": "These values are gathered from the members' own records, and the series may have further members that aren't given here. A pair of members is compared in the methods that have both. The methods disagree on it if two put it in opposite orders, each by more than any stated margin, and it's otherwise too close to tell if one is within that margin. Signs are counted likewise. A percentage is null where the mean size is within the margin. Agreement between methods doesn't show that they're right.", "quantities": [{"quantity": "the binding energy at the best place found, with the Fermi level at mid-gap unless a note says otherwise, in eV (positive for attraction)", "methods_and_checks": ["Plane-wave PAW DFT, on periodic arrays of dislocations 1 to 4 nm apart. r²SCAN relaxed the structures, and the other methods are single points. This kind of calculation missed its small check against measurements. In Si, r²SCAN binds neutral O 44% and neutral B 90% more strongly than measured, and neutral Au 53% more weakly, though measurements average over sites. A weaker check of sites, mostly against images of nitride alloys, passed with 9 of 10: in eight cases in GaN, AlN and diamond (four from one experiment) r²SCAN puts the solute on the observed side of the core, as its size alone would, and in GaN it picks the dislocation that gathers more Al, but not the one that gathers more Mg. Binding energies in other hosts, and the charge levels, are unchecked."], "members": [{"member": "30° Shockley partial (B core)", "note": "Its charge is 0 at the core and −1 in the perfect crystal.", "r²SCAN": 1.36, "HSE06": 1.26, "dielectric-dependent r²SCAN hybrid": 1.38}, {"member": "30° Shockley partial (P core)", "note": "Its charge is −1 at the core and −1 in the perfect crystal. Its record lists doubts.", "r²SCAN": 1.77, "HSE06": 1.79, "dielectric-dependent r²SCAN hybrid": 1.81}], "agreement": {"margin": 0.03, "all methods": {"on_each_member's_sign": {"agree": 2, "disagree": 0}, "on_each_pair's_order": {"agree": 1, "disagree": 0}}, "HSE06 against r²SCAN": {"on_each_member's_sign": {"agree": 2, "disagree": 0}, "on_each_pair's_order": {"agree": 1, "disagree": 0}, "mean_difference": -0.04, "mean_absolute_difference_as_percent_of_the_mean_size": 3.8, "mean_absolute_difference_in_changes_between_members_as_percent_of_their_mean_size": 29.3}, "dielectric-dependent r²SCAN hybrid against r²SCAN": {"on_each_member's_sign": {"agree": 2, "disagree": 0}, "on_each_pair's_order": {"agree": 1, "disagree": 0}, "mean_difference": 0.03, "mean_absolute_difference_as_percent_of_the_mean_size": 1.9, "mean_absolute_difference_in_changes_between_members_as_percent_of_their_mean_size": 4.9}}}]}